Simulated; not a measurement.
{"formula": "Sr2ScAlSe5", "space_group": "Cmc2_1", "property": "surface energy and band edges", "of": {"face": "(0 2 1)", "terminations": ["half a plane of Se, with Se at 0.84 Å beneath it as cut", "half a plane of Se, with Se at 0.16 Å beneath it as cut"]}, "method": {"name": "r²SCAN+rVV10 on a slab", "program": "dft"}, "notes": ["The cut leaves half of one plane on each side, and a face that ends in a whole plane can have very different values.", "The cut breaks 9.6 Sr–Se (3.15 to 3.41 Å), 3.2 Al–Se (2.42 Å) and 3.2 Sc–Se (2.90 Å) bonds per nm², besides 1.6 Sr–Se (3.86 Å) contacts, for the two new faces together.", "The slab's two sides differ, so its energy and stress are their means, and any pair of numbers is in the order of the terminations.", "The slab is bare and stoichiometric. A learned potential (PET-OMat) chose its cut.", "The remaining notes are on the crystal's structure and ground state.", "The gap in r²SCAN+rVV10 is typically 20 to 30% too narrow, by our tests."], "caution": "Some of these results are doubtful; see the notes after them.", "structure": {"cell": {"a": 4.011, "b": 18.036, "c": 12.73}, "sites": [["Sr", "4a", 0, 0.1182, 0], ["Sr", "4a", 0, 0.1286, 0.362], ["Sc", "4a", 0, 0.2091, 0.6562], ["Al", "4a", 0, 0.4389, 0.2502], ["Se", "4a", 0, 0.0487, 0.6433], ["Se", "4a", 0, 0.2924, 0.0167], ["Se", "4a", 0, 0.311, 0.3075], ["Se", "4a", 0, 0.3525, 0.6781], ["Se", "4a", 0, 0.5011, 0.4104]], "relaxed_in": "r²SCAN+rVV10", "starting_structure": "a calculated one from the Alexandria database", "slab": {"atoms": 54, "thickness_A": 22.1, "surface_cell": {"a": 4.01, "b": 15.73, "gamma": 82.7}}}, "values": {"mean_surface_energy_J_per_m2": null, "ionisation_energy_eV": null, "electron_affinity_eV": null}, "ground_state": {"method": "r²SCAN+rVV10", "program": "dft", "energy_above_hull_meV_per_atom": 7, "magnetic_order": "none"}, "notes_on_the_results": {"notes": ["As cut, the slab has an electric field inside, from a polar cut or from charge that passes between its sides, and it wasn't relaxed. Another termination of this face needn't have one. Such a field tilts a slab's levels, and makes its energy depend on its thickness. So its figures are unreliable, and none is given as a value."], "on_the_method": {"known_error": "None applies, since it gives no value."}}, "run_times": {"this_property": ["The learned potential PET-OMat, first guess at the structure, which DFT may not use (18 atoms): 9 s on 4 vCPUs (AMD EPYC).", "The learned potential PET-OMat, screening and relaxations of candidate slabs, 4 runs (at most 128 atoms): from 43 s (1 face) to 4.9 min (14 faces) on 16 vCPUs, summing to 8.9 min.", "r²SCAN+rVV10 relaxation in a fixed cell, 6 runs (cell with vacuum): from 49 s (36 atoms, 8 k-points, 6 steps) to 5.1 min (162 atoms, 2 k-points, 6 steps) on 16 vCPUs (Intel Xeon), summing to 18 min.", "r²SCAN+rVV10 single point, 16 runs: from 28 s (18 atoms, 84 k-points) to 6.2 min (162 atoms, 4 k-points, cell with vacuum) on 16 vCPUs (Intel Xeon), summing to 34 min.", "r²SCAN+rVV10 single point, 3 runs (18 atoms): from 38 s (30 k-points) to 45 s (40 k-points) on 4 vCPUs (Intel Xeon), summing to 2.1 min.", "r²SCAN+rVV10 single point with band energies, 3 runs (cell with vacuum): from 3.5 min (54 atoms, 21 k-points, bands at 21 k-points) to 18 min (162 atoms, 4 k-points, bands at 9 k-points) on 16 vCPUs (Intel Xeon), summing to 40 min.", "r²SCAN+rVV10 single point with band energies, 2 runs (18 atoms, 20 k-points, bands at 1 k-point): 24 to 46 s each on 4 vCPUs (Intel Xeon).", "HSE06 single point, 4 runs: from 23 s (18 atoms, 20 k-points) to 4.3 min (108 atoms, 1 k-point, cell with vacuum) on 16 vCPUs, summing to 11 min.", "Together these used 30 vCPU-hours.", "These runs were for 5 cuts of its faces together."]}}